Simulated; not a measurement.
{"formula": "La6CrO12", "space_group": "R-3", "property": "Seebeck coefficient against doping and temperature", "of": {"carriers": "holes"}, "method": {"name": "Boltzmann equation at a constant relaxation time, on HSE06's bands with spin–orbit coupling", "program": "The DFT code and BoltzTraP2 26.3.1", "known_error": "In our only tests with gaps over 1 eV in r²SCAN, on three oxides and TiCoSb, whose gaps reach 2.2 eV, it fell short of all 14 measured coefficients, typically by a third. Our tests had bands that were fitted to HSE06's levels at fewer k-points."}, "notes": ["Each mass is that of one parabolic band with as many holes and the same conductivity or Seebeck coefficient.", "The values without an axis are for grains of all orientations side by side.", "While one sign of carrier conducts, the coefficient depends on how the relaxation time changes with energy, and not on its length. The second set of values has scattering in proportion to the density of states, which in doped crystals missed measurements by more, nearly always falling short, and sometimes had the wrong sign.", "Doping only moves the Fermi level in the static crystal's bands, which is crude at 10²¹ per cm³. Phonon drag and polarons are left out, and whether the crystal can be so doped or so heated isn't calculated.", "The remaining notes are on the crystal's structure and ground state.", "The gap in r²SCAN is typically 20 to 30% too narrow, by our tests."], "caution": "Some of these results are doubtful; see the notes after them.", "values": {"net_doping_per_cm3": [1e+18, 1e+19, 1e+20, 1e+21], "seebeck_coefficient_microvolt_per_K": {"300 K": [770, 572, 374, 178], "600 K": [825, 627, 428, 230], "900 K": [858, 659, 461, 262]}, "seebeck_coefficient_with_scattering_by_density_of_states_microvolt_per_K": {"300 K": [742, 544, 347, 156], "600 K": [812, 614, 416, 219], "900 K": [849, 650, 452, 254]}, "seebeck_coefficient_by_axis_microvolt_per_K": {"a": {"300 K": [778, 579, 381, 186], "600 K": [830, 632, 433, 234], "900 K": [858, 659, 461, 262]}, "c": {"300 K": [755, 557, 358, 158], "600 K": [813, 615, 417, 219], "900 K": [858, 660, 462, 265]}}, "conductivity_over_relaxation_time_1e18_per_ohm_m_s": {"300 K": [0.005, 0.05, 0.49, 4.4], "600 K": [0.0031, 0.031, 0.31, 2.9], "900 K": [0.0023, 0.023, 0.23, 2.1]}, "conductivity_over_relaxation_time_by_axis_1e18_per_ohm_m_s": {"a": {"300 K": [0.0051, 0.051, 0.5, 4.6], "600 K": [0.0033, 0.033, 0.33, 3.1], "900 K": [0.0025, 0.025, 0.24, 2.3]}, "c": {"300 K": [0.0048, 0.048, 0.47, 4.1], "600 K": [0.0026, 0.026, 0.26, 2.4], "900 K": [0.0019, 0.019, 0.19, 1.7]}}, "undoped_seebeck_coefficient_microvolt_per_K": {"900 K": 857}, "undoped_seebeck_coefficient_with_scattering_by_density_of_states_microvolt_per_K": {"900 K": 910}, "undoped_seebeck_coefficient_by_axis_microvolt_per_K": {"a": {"900 K": 914}, "c": {"900 K": 720}}, "undoped_conductivity_over_relaxation_time_1e18_per_ohm_m_s": {"900 K": 3.2e-05}, "undoped_conductivity_over_relaxation_time_by_axis_1e18_per_ohm_m_s": {"a": {"900 K": 3.4e-05}, "c": {"900 K": 2.8e-05}}, "undoped_carriers_of_each_sign_per_cm3": {"900 K": 1.2e+16}, "fermi_level_below_the_valence_band_top_eV": {"300 K": [-0.18, -0.12, -0.06, 0.0], "600 K": [-0.41, -0.3, -0.18, -0.05], "900 K": [-0.66, -0.48, -0.3, -0.12]}, "conductivity_mass_in_electron_masses": {"300 K": [5.7, 5.7, 5.7, 6.4], "600 K": [9.1, 9.1, 9.1, 9.8], "900 K": [12, 12, 13, 13]}, "seebeck_mass_in_electron_masses": {"300 K": [8.5, 8.5, 8.5, 7.9], "600 K": [6.5, 6.5, 6.5, 6.2], "900 K": [5.6, 5.6, 5.6, 5.4]}, "highest_power_factor_over_relaxation_time_1e10_W_per_m_K2_s": {"300 K": 14, "600 K": 15, "900 K": 15}, "doping_at_that_power_factor_per_cm3": {"300 K": 9e+20, "600 K": 1e+21, "900 K": 1e+21}, "seebeck_coefficient_at_that_power_factor_microvolt_per_K": {"300 K": 187, "600 K": 230, "900 K": 262}, "gap_of_these_bands_eV": 2.03}, "structure": {"cell": {"a": 10.205, "c": 9.884}, "sites": [["La", "18f", 0.0509, 0.2584, 0.65], ["Cr", "3a", 0, 0, 0], ["O", "18f", 0.0393, 0.2289, 0.4057], ["O", "18f", 0.0405, 0.1695, 0.8962]], "relaxed_in": "r²SCAN", "starting_structure": "a guess, made by putting other elements into a known structure and scaling its cell"}, "ground_state": {"method": "r²SCAN", "program": "dft", "energy_above_hull_meV_per_atom": 136, "magnetic_order": "none"}, "notes_on_the_results": {"notes": ["The holes are so heavy that they may hop rather than move in bands, which the calculation assumes.", "HSE06's levels were calculated at every k-point. A rough fit to them, from r²SCAN's bands, served only to choose the first of those k-points.", "The bands have a gap of 2.03 eV. HSE06 places f bands only roughly, so these results would be unreliable if the narrow f bands of La lay near a band edge, which this calculation doesn't tell.", "Within 0.3 eV of their top, the valence bands have maxima at a point near k = (0.02, 0.43, 0.08) (6 valleys), at the zone-boundary point k = (0.5, 0.5, 0) (3 valleys, 0.07 eV lower), at the zone-boundary point k = (0, 1, 0.5) (one valley, 0.17 eV lower), at the zone-boundary point k = (0, 1, 0.5) (one valley, shared by 3 bands, 0.20 eV lower) and further off at other points. Here k is in the reciprocal axes of the conventional cell. Valleys with a barrier of under 15 meV between them count as one. Where two bands cross, the interpolation can make the crossing look like a valley.", "The sums count the calculated bands' states within 1.2 eV of the band edges, with BoltzTraP2's limit on the Fermi function's argument (fd._FD_XMAX) set to 60. For the second set, our script finds the mean squared velocity at each energy in bins of 0.005 meV, on up to eight randomly shifted k-meshes.", "BoltzTraP2 interpolated the bands from 60 k-points that symmetry leaves distinct, and misses further points near the edges by about 3 meV. As a check, the sums were repeated with those further points in the interpolation, with other random shifts. That changes the given tables of Seebeck coefficients and conductivities by 3% or less, with a coefficient's size taken as at least 86 μV/K and at most 500.", "The undoped values hang on the gap, and the coefficient above all on the assumption that electrons and holes have the same relaxation time. At 900 K they hold only for a perfect crystal, since a real one's defects can outnumber so few carriers. At 300 and 600 K so few carriers cross the gap that they aren't given.", "The highest power factor is sought among the dopings of 10¹⁷ to 10²¹ per cm³ that give the coefficient the carriers' own sign, and leave the Fermi level within 0.5 eV of the gap. At 600 and 900 K it is still rising at one of those limits."]}, "run_times": {"this_property": ["r²SCAN+SOC single point with band energies, 4 runs (19 atoms, 54 k-points): from 21 s (bands at 6 k-points) to 44 s (bands at 50 k-points) on 16 vCPUs (Intel Xeon), summing to 2.2 min.", "Gaussian-process model of a hybrid's correction to the bands, 3 runs: 1 to 3 s each on 4 vCPUs (Intel Xeon), summing to 6 s.", "HSE06+SOC single point with band energies, 4 runs (19 atoms, 3×3×3 k-mesh, light settings): from 2.4 min (bands at 6 k-points) to 2.9 min (bands at 9 k-points) on 32 vCPUs (Intel Xeon), summing to 10 min.", "HSE06+SOC single point with band energies, 2 runs (19 atoms, 3×3×3 k-mesh, bands at 48 k-points, light settings): 16 to 18 min each on 32 vCPUs (Intel Xeon).", "BoltzTraP2, band interpolation and Boltzmann transport, 2 runs (19 atoms, 18 bands): 19 s (60 irreducible k-points) and 24 s (96 irreducible k-points) on 4 vCPUs (Intel Xeon).", "BoltzTraP2, band interpolation and search for valleys (19 atoms, 18 bands, 60 irreducible k-points): 3 s on 4 vCPUs (Intel Xeon).", "Together these used 24 vCPU-hours."]}}